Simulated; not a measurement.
{"subject": "Segregation of Ti in place of Ni to the Σ9 (221)[1-10] symmetric tilt boundary of NiAl (CsCl type)", "series": ["Guests in place of Ni at the Σ9 (221)[1-10] symmetric tilt boundary of NiAl (CsCl type), in which the guest changes", "Ti in place of Ni at the grain boundaries of NiAl (CsCl type), in which the boundary changes"], "method": "Plane-wave PAW r²SCAN, at a cutoff of 480 eV, with no spin–orbit coupling, zero-point energy or entropy. The periodic cell has 168 sites and one guest for every 0.74 nm² of the boundary, 8.6 Å from its images. Its size is fixed, and its second boundary, whose atoms are held, is 13.9 Å away. The learned potential PET-MAD proposed forms at the boundary from 48 starts. r²SCAN relaxed 7 of those forms, mostly the likeliest to be lowest. The perfect crystal, in a cell of 128 sites, was searched likewise. Throughout, the perfect crystal included, the guest replaces one Ni atom. It may prefer another sort of site, which isn't compared here. A guest beside a vacancy wasn't tried, and a large one may lie lower there. Relaxations ran to 0.015 eV/Å, looser than the program's default, on 5 k-points with a Gaussian smearing of 0.25 eV. Each energy is a single point on 30 k-points, at a smearing of 0.15 eV, with a search for lower electronic states, extrapolated to no smearing. In those the program solves a few k-points and interpolates to the rest, which isn't its default, and the search's trials take a coarser mesh. The other cells' meshes are about as dense. The other methods are such single points on r²SCAN's lowest structures, scaled to their own volume of NiAl: PBEsol (360 eV, lengths × 0.9993) and RPBE (360 eV, lengths × 1.0186). Neighbours are an element's atoms up to 1.25 times as far as its nearest. A segregation energy is a form's energy less that of the guest's lowest form in the perfect crystal, so a negative one means that the boundary binds it. Whether the guest would dissolve or precipitate isn't tested.", "known_errors": "In our tests on 6 cases in conducting compounds, twice the area moved the lowest segregation energy by 0.03 eV on average (3% of the mean size, and at most 0.05 eV), and the change in the work of separation by 0.02 eV on average (2% of the mean size, and at most 0.03 eV). Harder searches on other potentials found a form over 0.05 eV lower, in the bulk or at the boundary, in 1 of 20 random cases, and on the faces in 1 of 20. The wider cells were of NiAl, RuAl and TiN, the searches were in those, ZrN and TaN, and neither had a silicide or an antisite.", "lab_check": "Too few measurements could be compared to pass or fail our segregation energies in conducting compounds. Against the only one, a loosely measured free energy in NiAl, r²SCAN bound the guest too strongly, by 438% of the measured size.", "clean_boundary": {"method": "r²SCAN", "crystal": "CsCl type", "sigma": 9, "disorientation_deg": 38.94, "energy_J_m2": 1.198, "excess_volume_A": 0.5, "roomiest_hole_radius_A": 2.11, "roomiest_hole_radius_in_the_bulk_A": 1.6, "repeat_in_coincidence_cells": 1, "found_by": "A search of 5,180 trials on interatomic potentials, ranked by the learned PET-MAD, varied the grains' slide, the boundary's number of atoms and its repeat, at the crystal's composition. r²SCAN relaxed the lowest candidates, and this is the lowest of those that ended soundly, or the simplest that ties with it. Another form lies within 3% of its energy."}, "in_the_perfect_crystal": [{"form": "in place of Ni", "r²SCAN": {"site_without_the_guest": {"neighbours": "8 Al at a mean 2.48 Å and 6 Ni at a mean 2.86 Å", "Voronoi_volume_A3": 11.7}, "guest_to_neighbours_A": {"Al": [2.6, 2.6, 2.6, 2.6, 2.6, 2.6, 2.6, 2.6], "Ni": [2.83, 2.83, 2.83, 2.83, 2.84, 2.84]}, "guest_Voronoi_volume_A3": 12.9, "largest_move_of_the_host_A": 0.12, "guest_Bader_charge_e": 0.86, "guest_Hirshfeld_moment_muB": 0.91}, "PBEsol": {"guest_Hirshfeld_moment_muB": 0.0}, "RPBE": {"guest_Hirshfeld_moment_muB": 0.11}}], "at_the_boundary": [{"form": "in place of Ni, 1.4 Å from the plane", "such_places_per_nm2": 4.06, "r²SCAN": {"site_without_the_guest": {"neighbours": "8 Al at a mean 2.53 Å and 4 Ni at a mean 2.68 Å", "Voronoi_volume_A3": 11.9}, "guest_to_neighbours_A": {"Ni": [2.48, 2.48, 2.83, 2.97, 3.0, 3.0], "Al": [2.57, 2.6, 2.6, 2.66, 2.72, 2.73, 2.73, 2.74]}, "guest_Voronoi_volume_A3": 13.1, "largest_move_of_the_host_A": 0.3, "guest_Bader_charge_e": 1.04, "guest_Hirshfeld_moment_muB": 0.0, "segregation_energy_eV": -1.23}, "PBEsol": {"guest_Hirshfeld_moment_muB": 0.0}, "RPBE": {"guest_Hirshfeld_moment_muB": 0.0}}, {"form": "in place of Ni, 1.4 Å from the plane (the tightest site)", "such_places_per_nm2": 4.06, "r²SCAN": {"site_without_the_guest": {"neighbours": "7 Al at a mean 2.55 Å and 5 Ni at a mean 2.57 Å", "Voronoi_volume_A3": 11.5}, "guest_to_neighbours_A": {"Ni": [2.35, 2.42, 2.5, 2.5, 2.66], "Al": [2.58, 2.59, 2.59, 2.77, 2.77, 2.81, 2.83]}, "guest_Voronoi_volume_A3": 12.3, "largest_move_of_the_host_A": 0.2, "guest_Bader_charge_e": 1.12, "guest_Hirshfeld_moment_muB": 0.0, "segregation_energy_eV": -0.64}}, {"form": "in place of Ni, 1.6 Å from the plane (the roomiest site)", "such_places_per_nm2": 4.06, "r²SCAN": {"site_without_the_guest": {"neighbours": "8 Al at a mean 2.54 Å and 5 Ni at a mean 2.81 Å", "Voronoi_volume_A3": 12.2}, "guest_to_neighbours_A": {"Ni": [2.46, 2.46, 2.76, 2.89, 2.89], "Al": [2.58, 2.59, 2.6, 2.61, 2.67, 2.69, 2.89, 2.89]}, "guest_Voronoi_volume_A3": 13.3, "largest_move_of_the_host_A": 0.26, "guest_Bader_charge_e": 0.99, "guest_Hirshfeld_moment_muB": 0.0, "segregation_energy_eV": -0.54}}, {"form": "in place of Ni, 2.8 Å from the plane", "such_places_per_nm2": 4.06, "r²SCAN": {"site_without_the_guest": {"neighbours": "7 Al at a mean 2.47 Å and 5 Ni at a mean 2.72 Å", "Voronoi_volume_A3": 11.8}, "guest_to_neighbours_A": {"Ni": [2.3, 2.62, 2.76, 2.84, 2.85], "Al": [2.64, 2.65, 2.65, 2.65, 2.69, 2.69, 2.71]}, "guest_Voronoi_volume_A3": 13.5, "largest_move_of_the_host_A": 0.33, "guest_Bader_charge_e": 1.03, "guest_Hirshfeld_moment_muB": 0.0, "segregation_energy_eV": -0.35}}, {"form": "in place of Ni, 1.3 Å from the plane", "such_places_per_nm2": 4.06, "r²SCAN": {"site_without_the_guest": {"neighbours": "7 Al at a mean 2.54 Å and 4 Ni at a mean 2.56 Å", "Voronoi_volume_A3": 12.0}, "guest_to_neighbours_A": {"Ni": [2.31, 2.47, 2.53, 2.54], "Al": [2.58, 2.67, 2.7, 2.74, 2.74, 2.83, 2.84]}, "guest_Voronoi_volume_A3": 13.5, "largest_move_of_the_host_A": 0.27, "guest_Bader_charge_e": 1.07, "guest_Hirshfeld_moment_muB": 0.0, "segregation_energy_eV": -0.35}}, {"form": "in place of Ni, 2.7 Å from the plane", "such_places_per_nm2": 4.06, "r²SCAN": {"site_without_the_guest": {"neighbours": "7 Al at a mean 2.46 Å and 5 Ni at a mean 2.71 Å", "Voronoi_volume_A3": 11.7}, "guest_to_neighbours_A": {"Ni": [2.42, 2.61, 2.67, 2.76, 2.76], "Al": [2.59, 2.64, 2.64, 2.65, 2.65, 2.71, 2.71]}, "guest_Voronoi_volume_A3": 13.3, "largest_move_of_the_host_A": 0.25, "guest_Bader_charge_e": 1.07, "guest_Hirshfeld_moment_muB": 0.0, "segregation_energy_eV": -0.31}}], "lowest_form": {"segregation_energy_eV": {"r²SCAN": -1.23, "PBEsol": -1.17, "RPBE": -1.09}, "agreement": "The methods agree on the sign. In r²SCAN, PBEsol and RPBE the boundary binds the guest. They span 0.14 eV, or 11% of the largest."}, "cohesion": {"method": "The cell is parted at a weak cut, though not the weakest, by 13 Å of vacuum, with a dipole correction, and relaxed. The change in the work of separation is the guest's energy on the faces less that in its lowest form at the boundary (Rice and Wang's measure), so a positive one strengthens it and a negative one embrittles it. This is ideal brittle parting, with no plasticity, and it matters only as far as the guest gathers there. r²SCAN relaxed 3 of the potential's forms on the faces.", "lab_check": "Too few measurements could be compared to pass or fail our changes to cohesion in conducting compounds. r²SCAN had the right sign for 0 of 2 guests that mechanical tests find to strengthen NiAl's boundaries, or for 2 of 2 with the guest left where the cut finds it. No other compound was checked.", "doubts": ["Some of these results are doubtful; see the notes after them."], "with_the_guest_in_its_lowest_form_on_or_just_under_either_face": {"form": "in place of Ni, 2.3 Å beneath the outermost plane of a face that ends in Ni", "r²SCAN": {"site_without_the_guest": {"neighbours": "7 Al at a mean 2.56 Å and 5 Ni at a mean 2.53 Å", "Voronoi_volume_A3": 11.6}, "guest_to_neighbours_A": {"Ni": [2.3, 2.49, 2.49, 2.52, 2.55, 2.69], "Al": [2.63, 2.74, 2.74, 2.76, 2.79, 2.88, 2.91]}, "guest_Voronoi_volume_A3": 12.7, "largest_move_of_the_host_A": 1.92, "guest_Bader_charge_e": 1.31, "guest_Hirshfeld_moment_muB": 0.0, "change_in_work_function_eV": 0.01}, "PBEsol": {"guest_Hirshfeld_moment_muB": 0.0}, "RPBE": {"guest_Hirshfeld_moment_muB": 0.0}}, "with_the_guest_left_where_that_cut_finds_it": {"form": "in place of Ni, 0.6 Å beyond the outermost plane of a face that ends in Ni", "r²SCAN": {"site_without_the_guest": {"neighbours": "4 Al at a mean 2.38 Å and 3 Ni at a mean 2.57 Å"}, "guest_off_that_site_A": 0.59, "guest_to_neighbours_A": {"Ni": [2.53, 2.53, 3.11], "Al": [2.62, 2.74, 2.75, 2.86]}, "largest_move_of_the_host_A": 0.06, "guest_Bader_charge_e": 0.96, "guest_Hirshfeld_moment_muB": 1.24, "change_in_work_function_eV": -0.49, "segregation_energy_eV": -1.55}, "PBEsol": {"guest_Hirshfeld_moment_muB": 0.54}, "RPBE": {"guest_Hirshfeld_moment_muB": 0.95}, "change_in_work_of_separation_eV_per_guest": {"r²SCAN": -0.32, "PBEsol": -0.22, "RPBE": -0.02}}, "notes_on_the_results": {"doubts": ["A form that counts on the faces moves three or more of the host's atoms by over 0.6 Å in this narrow cell, so its energy may depend on the coverage. "]}}, "structure": {"about": "The lowest form at the boundary, relaxed in r²SCAN, in Å, from the guest outwards. The boundary is normal to z.", "cell": [[6.075, 6.075, 0.0], [-6.075, 6.075, 0.0], [0.0, 0.0, 27.729]], "atoms": "Ti 0.00 0.00 0.00; Ni 1.99 -1.46 -0.24; Ni -1.99 -1.46 -0.24; Al 0.00 -1.67 -1.95; Al -2.10 1.32 0.77; Al 2.10 1.32 0.77; Al 0.00 -2.19 1.51; Al 0.00 0.59 2.66; Al -2.06 0.36 -1.75; Al 2.06 0.36 -1.75; Al 0.00 2.46 -1.21; Ni 0.00 2.55 1.23; Ni 0.00 0.74 -2.87; Ni -1.96 -0.80 2.12; Ni 1.97 -0.80 2.12; Ni -4.04 0.21 -0.16; Ni 4.04 0.21 -0.16; Ni -2.05 1.99 3.05; Ni 2.05 1.99 3.05; Ni -2.01 -3.51 1.22; Ni 2.01 -3.51 1.22; Ni 0.00 -1.44 4.01; Al -2.01 -3.64 -1.24; Al 2.01 -3.64 -1.24; Ni -2.03 2.37 -3.10; Ni 2.03 2.37 -3.10; Ni 0.00 -1.31 -4.35; Ni 0.00 4.64 -0.22; Al -4.03 -2.01 1.29; Al 4.04 -2.01 1.29; Al -4.07 -1.61 -1.81; Al 4.07 -1.61 -1.81; Al -4.05 0.52 2.52; Al 4.05 0.52 2.52; Al 0.00 3.27 3.56; Ni 0.00 -3.75 -3.13; Al -2.03 -0.09 4.47; Al 2.03 -0.09 4.47; Al -2.00 -2.80 3.53; Al 2.01 -2.80 3.53; Al -2.02 0.15 -4.50; Al 2.03 0.15 -4.50; Al 0.00 -4.93 0.77; Ni -4.05 0.74 -2.93; Ni 4.05 0.74 -2.93; Al -2.02 -2.65 -3.80; Al 2.03 -2.65 -3.80; Al 0.00 3.44 -3.76; Ni 0.00 1.26 4.98; Ni 0.00 -4.16 3.04; Ni 0.00 1.39 -5.22; Ni 0.00 5.18 2.16; Ni -4.01 -1.46 3.91; Ni 4.02 -1.46 3.91; Al 0.00 -5.74 -1.76; Ni -4.04 -1.33 -4.30; Ni 4.04 -1.33 -4.30; Al -2.03 2.60 5.42; Al 2.04 2.60 5.42; Al 0.00 -0.79 6.37; Al 0.00 -3.49 5.42; Ni -4.05 1.24 4.91; Ni 4.06 1.24 4.91; Al 0.00 -3.31 -5.64; Al -2.02 2.76 -5.62; Al 2.02 2.76 -5.62; Ni -2.02 -2.13 5.90; Ni 2.02 -2.13 5.90; Al 0.00 -0.57 -6.63; Ni -2.02 -1.89 -6.11; Ni 2.03 -1.89 -6.11; Ni -4.06 1.40 -5.25; Ni 4.06 1.40 -5.25; Ni 0.00 3.94 5.92; Ni 2.03 0.57 6.87; Ni -2.03 0.57 6.87; Ni -2.03 0.78 -7.03; Ni 2.03 0.78 -7.03; Ni 0.00 4.18 -6.09; Al 0.00 5.95 4.46; Al 0.00 -5.94 -4.52; Al -4.05 -0.80 6.33; Al 4.05 -0.80 6.34; Al 0.00 1.92 7.32; Al -4.05 -0.58 -6.61; Al 4.05 -0.58 -6.61; Al 0.00 2.13 -7.55; Ni 0.00 -2.85 7.81; Ni 0.00 -2.60 -8.01; Al -4.05 1.91 7.29; Al 4.06 1.91 7.29; Al -2.02 -1.44 8.28; Al 2.03 -1.44 8.28; Ni 0.00 -0.08 8.67; Ni -2.03 3.23 7.81; Ni 2.03 3.23 7.81; Al -2.02 -3.94 -7.56; Al 2.03 -3.94 -7.56; Al -2.02 -1.25 -8.48; Al 2.03 -1.25 -8.48; Ni 0.00 -5.53 6.87; Ni 0.00 -5.31 -7.05; Ni -2.02 3.47 -7.99; Ni 2.03 3.47 -7.99; Ni 0.00 0.11 -8.99; Al 0.00 4.64 8.28; Ni -4.04 -0.08 8.65; Ni 4.05 -0.08 8.65; Al -2.02 1.18 9.38; Al 2.03 1.18 9.38; Al 0.00 4.82 -8.48; Al -2.02 1.45 -9.44; Al 2.03 1.45 -9.44; Ni -4.05 0.11 -8.98; Ni 4.06 0.11 -8.98; Ni 0.00 2.65 9.61; Ni 0.00 2.81 -9.95; Al 0.00 -2.13 10.14; Ni -2.02 -3.43 9.59; Ni 2.03 -3.43 9.59; Al 0.00 -4.63 -9.44; Al 0.00 -1.91 -10.36; Al 0.00 -4.90 9.38; Ni -2.02 -3.26 -9.95; Ni 2.03 -3.26 -9.95; Ni 0.00 0.57 10.97; Ni -2.02 -1.04 10.79; Ni 2.03 -1.04 10.79; Ni -2.02 -0.62 -10.86; Ni 2.03 -0.62 -10.86; Al -2.02 3.96 10.14; Al 2.03 3.96 10.14; Al -4.05 -1.91 -10.35; Al 4.05 -1.91 -10.35; Al 0.00 0.84 -11.38; Ni -4.05 0.57 10.97; Ni 4.05 0.57 10.97; Ni 0.00 5.04 10.79; Al -4.05 0.84 -11.38; Al 4.05 0.84 -11.38; Ni -2.02 2.24 -11.73; Ni 2.03 2.24 -11.73; Ni 0.00 5.45 -10.85; Al -2.02 1.00 12.12; Al 2.03 1.00 12.12; Ni 0.00 -3.84 -11.73; Al 0.00 2.94 12.08; Al -2.02 -3.13 12.08; Al 2.03 -3.13 12.08; Ni 0.00 -1.21 -12.64; Al 0.00 -1.11 12.67; Al -2.02 -2.68 -12.63; Al 2.03 -2.68 -12.63; Al 0.00 3.40 -12.63; Al 0.00 -5.07 12.12; Al -2.02 0.16 -13.10; Al 2.03 0.16 -13.10; Ni -4.05 -1.21 -12.64; Ni 4.05 -1.21 -12.64; Al -4.05 -1.11 12.67; Al 4.05 -1.11 12.67; Ni 0.00 1.12 13.70; Ni 0.00 -3.29 13.64; Ni -2.02 2.78 13.64; Ni 2.03 2.78 13.64; Ni -4.05 1.12 13.70; Ni 4.05 1.12 13.70; Al 0.00 -5.91 -13.10"}, "run_times": ["relaxations with the learned potential PET-MAD, which propose the guest's sites, 3 runs (128 to 168 atoms): 52 to 441 s each on 16 vCPUs (AMD EPYC, Intel Xeon).", "r²SCAN relaxation, 13 runs (128 to 168 atoms): 86 to 593 s each on 8 vCPUs (AMD EPYC, Intel Xeon).", "r²SCAN single point, with a search for lower electronic states, in the DFT code, 3 runs (128 atoms): 30 to 46 s each on one H200.", "PBEsol stresses of the perfect crystal, for its lattice, in the DFT code (2 atoms): 5 s on 16 vCPUs (AMD EPYC).", "PBEsol single point, with a search for lower electronic states, in the DFT code, 3 runs (128 to 168 atoms): 20 to 27 s each on one H200.", "PBEsol single point, with a search for lower electronic states, in the DFT code, 2 runs (128 to 168 atoms): 56 to 380 s each on 16 vCPUs (AMD EPYC).", "RPBE stresses of the perfect crystal, for its lattice, in the DFT code (2 atoms): 7 s on 16 vCPUs (AMD EPYC).", "RPBE single point, with a search for lower electronic states, in the DFT code, 2 runs (128 to 168 atoms): 24 to 29 s each on one H200.", "RPBE single point, with a search for lower electronic states, in the DFT code, 2 runs (128 to 168 atoms): 88 to 340 s each on 16 vCPUs (AMD EPYC, Intel Xeon).", "r²SCAN single point, with a search for lower electronic states, in the DFT code, 7 runs (168 atoms): 582 to 1,134 s each on 16 vCPUs (AMD EPYC, Intel Xeon).", "r²SCAN relaxation (168 atoms): 17 s on one H200.", "r²SCAN relaxation, 5 runs (168 atoms): 14 to 18 s each on one H100.", "r²SCAN single point, with a search for lower electronic states, in the DFT code, 4 runs (168 atoms): 71 to 92 s each on one H100.", "r²SCAN relaxation (168 atoms): 1,576 s on 16 vCPUs (Intel Xeon).", "PBEsol single point, with a search for lower electronic states, in the DFT code, 2 runs (168 atoms): 27 to 33 s each on one H100.", "RPBE single point, with a search for lower electronic states, in the DFT code, 3 runs (168 atoms): 28 to 47 s each on one H100."]}